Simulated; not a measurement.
{"formula": "Co4RhIr3", "space_group": "C2/m", "property": "magnetocrystalline anisotropy and orbital moments", "method": {"name": "r²SCAN with spin–orbit coupling, in the projected form, by second variation, summed by tetrahedra, without the spins' canting", "program": "dft", "known_error": "On 20 ferromagnetic metals in our tests, given their measured structures and orders, it had the measured easy direction for 16 and the anisotropy constant within a factor of two for 10, but another order can reverse its sign. r²SCAN has no unique form for spins that can tilt. On 60 random magnets with small cells, in the DFT code but with smearing, older PAW data and coarser k-meshes, the spin–orbit part in its multicollinear form, which we trust less, differed from the projected form's by a median of 21%, and had the other sign for 6."}, "notes": ["These values belong to the calculated collinear order, which may well not be the real one, and another order would have others.", "With so heavy an element, second variation can be a third off a self-consistent result.", "The anisotropy is for 0 K, and includes the dipolar energy. We haven't tested the orbital moments against measurements.", "The remaining notes are on the crystal's structure and ground state.", "r²SCAN puts the magnetic metals Cr, Fe and Co too low in energy beside many of their compounds, so one that has been made can seem unstable, most of all where that element is among its competing phases.", "r²SCAN can give a metal moments that are too large, or that the real one lacks, and can choose the wrong order."], "caution": "The crystal's structure or ground state is in some doubt; see the notes after the results.", "structure": {"cell": {"a": 16.957, "b": 2.648, "c": 4.532, "beta": 94.65}, "sites": [["Co", "4i", 0.1279, 0, 0.3729], ["Co", "4i", 0.2515, 0, 0.733], ["Rh", "2a", 0, 0, 0], ["Ir", "2d", 0, 0.5, 0.5], ["Ir", "4i", 0.3686, 0, 0.1271]], "relaxed_in": "r²SCAN", "starting_structure": "a calculated one from the Alexandria database"}, "values": {"anisotropy_constant_MJ_per_m3": 4.88, "anisotropy_energy_meV_per_magnetic_atom": 0.77, "easy_axis": "[−0.08 0 1]", "hard_axis": "b", "direction_is_clear_of_the_k_point_error": true, "orbital_moments_μB": {"spins along [−0.08 0 1]": {"Co1": 0.087, "Co2": 0.09, "Ir2": 0.063}, "spins along [304]": {"Co1": 0.079, "Co2": 0.097, "Ir2": 0.073}}}, "ground_state": {"method": "r²SCAN", "program": "dft", "energy_above_hull_meV_per_atom": 76, "magnetic_order": "antiferromagnetic", "kind_of_order_is_decided_in_this_method": false}, "notes_on_the_results": {"notes": ["In the calculated order, spins are parallel out to 4.56 Å, and opposed in all of the Co1–Co1 pairs at 4.58 Å and in none of the Co1–Co2 pairs at 4.58 Å. An element's sites are numbered as they come in the structure. The real crystal's pattern can be another.", "Spin–orbit coupling is added to the collinear state by second variation. In r²SCAN the spin moments within atomic spheres are Co1 ±2.01, Co2 ±2.05, Ir2 ±0.55 μB. The magnetic atoms are taken to be those of Co1 and Co2.", "The easiest direction is [−0.08 0 1]. Spins along [304] cost 0.77 meV per magnetic atom more, and along b, the hardest, 1.87. The barrier between the first two is K = 4.88 MJ/m³, to within about 0.08 from the k-points and how they are summed.", "In meV per magnetic atom, the energy along [304] less that along [−0.08 0 1] is made of +0.68 from spin–orbit coupling in second variation with smearing, +0.03 from removing the smearing and +0.07 from the dipolar fields between the atoms (without a sample's shape). Half the change in each element's spin–orbit energy is Co −0.16, Rh −0.23, Ir +1.02. That splits what two elements cause together equally between them, and would add up to the first part if second order were exact.", "Orbital moments are means over a site's atoms, projected on orthogonalised (Löwdin) atomic orbitals, in second variation, and positive where parallel to the atom's spin.", "The dipolar part is summed over the spin density of the run without spin–orbit coupling. It leaves out each atom's field on itself, taking an atom to be all the points that lie nearest to it.", "In its projected form, r²SCAN sees the spin density only along the direction that is being tested, so a tilt of the spins away from that direction has no exchange field. Symmetry lets the spins cant when they lie along some of these directions. The projected form leaves out the energy of that canting, which can exceed the whole anisotropy, and reverse its sign.", "The finest k-mesh has 1,536 points. The directions' energies are summed on it by tetrahedra, which have no smearing but converge more slowly with the k-mesh. The density, the spin and orbital moments and the elements' shares have a Gaussian smearing of 0.1 eV. The PAW data and the cutoff, of 627 eV, are the defaults of the DFT code.", "The remaining notes are on the crystal's structure and ground state.", "The magnetic order is undecided, since the lowest states are too close to rank with confidence."]}, "run_times": {"this_property": ["r²SCAN single point (16 atoms, 192 k-points, spin-polarised): 56 s on 8 vCPUs (Intel Xeon).", "NumPy and SciPy, dipolar sum over the spin density: 8 s on 8 vCPUs (Intel Xeon).", "r²SCAN single point with force-theorem magnetic anisotropy, continued from the converged state, 2 runs (16 atoms, 192 k-points, spin-polarised): 3.1 min and 10 min (1,536-point k-mesh for the non-self-consistent bands) on 8 vCPUs (Intel Xeon).", "Together these used 1.9 vCPU-hours."]}}